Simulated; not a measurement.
{"material": "amorphous SiO₂/largely crystalline HfO₂ with an oxide layer of Te", "family": "dipole layers between amorphous silica and largely crystalline hafnia", "design": {"dopant": "Te", "codopant": null, "share": 50}, "added_cations_1e14_per_cm2": {"Te": 7.26}, "method": "Learned potentials made this structure. NEP89 quenched the two films, and PET-MAD relaxed them, and then, with every mass set to 25 u, melted the middle of the stack at 5000 K, held it at 3200 K for 4.5 ps, cooled it to 1400 K in 9 ps and then to 100 K, and relaxed it. r²SCAN at 500 eV (PAW, Γ point, dipole correction) then relaxed it for up to 12 steps, towards 0.12 eV/Å. Atoms tagged 0 stayed where the potentials put them, and those tagged 2 moved as one body. The undoped stacks' and crystalline oxides' values were calculated beforehand in the DFT code, with the same PAW files. A threshold shift is the vacuum step of a blank, which is the same stack with a layer of HfO₂, less this stack's.", "check_against_measurements": "This method missed its check: for six elements, differences between mean shifts were 0.32 V off, where 0.25 was allowed and predicting no change gives 0.44. That supports a large change's direction, and not its size. The other quantities are unchecked. No measured shift was compared for Te.", "limits": "There is no silicon channel, gate metal or fixed charge, and the layer was put at the interface by hand. The potentials have no explicit long-range electrostatics. PET-MAD's energies favour large dipoles more than r²SCAN's do, so it probably exaggerates differences between layers. The slab's free faces can set its gap. The melt's height is fixed by an assumed volume for each oxide, which the added thickness mostly repeats.", "note": "This is one small glass. Its step scatters from glass to glass by 0.6 to 1.2 V, depending on the layer, so only the mean of many is a prediction. A state's shares are as the DFT code divides it among the atoms, and another division would give other shares.", "zero_of_the_shifts": "The blank only adds HfO₂ to HfO₂, which should shift nothing, yet its vacuum step lies 0.26 ± 0.05 V from that of the stack with no layer, for an unknown cause. So the zero of these shifts is unsure by about that much, and those from the blank were mostly more negative than the measured ones.", "threshold_shift_of_all_cells_V": {"mean": -0.907, "standard_error": 0.072, "cells": 128, "mean_from_the_stack_with_no_layer": -0.642}, "r2SCAN": {"vacuum_step_hafnia_less_silica_eV": -0.667, "slab_gap_eV": 2.708, "highest_filled_state_shares": {"Si": 0.0, "O": 0.94, "Hf": 0.05, "Te": 0.0}, "lowest_empty_state_shares": {"Si": 0.01, "O": 0.47, "Hf": 0.02, "Te": 0.5}, "threshold_shift_V": -1.111, "largest_force_left_eV_per_angstrom": 0.1, "dopants": {"Te": {"effective_coordination_number": 3.09, "oxygen_bond_angstrom": 1.913, "share_of_its_oxygens_on_Si": 0.32, "share_of_its_oxygens_on_Hf": 0.45}}, "Si_O_Si_bridges": 44, "oxygens_on_one_Si": 9, "O_O_bonds": 0}, "structure_from_the_learned_potentials": {"cell_angstrom": [10.5, 10.5, 30.0], "elements": "Si O O Si O O O O O O O O O O Si O O O O Si O Si O Si O O O Si O O Si O Si Si O O O O O Si O O Si Si Si Si Si O O O O O O Si Si O O O Si Si Si Si O O O O O O Si Si O O O O O Hf O O Hf Hf O O O Hf Hf O Hf O Hf O O Hf O O O O O O O O O O Hf Hf O Hf O Hf Hf Hf O O Hf O O O O O O O O Hf O O O O O O Hf O O Hf O Hf Hf O Hf O Hf Hf Hf O O O O O O Te Te O O Te Te O O Te O Te O O Te Te O O O O O O", "tags": "011000001100101101111111010100100110011011101011111001101100001100000110122221121212221222111222221221211121111121112211121121211222111122212122111111111111111111111111", "positions_angstrom": [[5.218, 5.362, 7.954], [5.153, 6.051, 11.935], [8.044, 4.052, 9.267], [4.324, 3.213, 6.065], [1.137, 1.319, 5.881], [6.629, 0.207, 6.083], [0.399, 10.289, 8.035], [4.559, 6.758, 7.395], [9.855, 6.037, 9.991], [4.628, 0.228, 13.402], [2.836, 3.386, 5.423], [2.194, 7.564, 6.611], [0.737, 2.819, 15.249], [7.838, 1.337, 8.2], [1.135, 3.253, 9.168], [7.661, 6.711, 8.982], [4.456, 1.588, 6.194], [8.877, 9.021, 9.611], [5.11, 5.407, 9.541], [7.721, 2.025, 12.289], [0.788, 1.006, 13.09], [4.71, 9.554, 9.315], [4.227, 10.072, 10.789], [6.129, 7.21, 12.51], [0.028, 6.51, 5.462], [6.707, 6.646, 13.932], [10.154, 7.907, 7.616], [1.112, 6.406, 10.258], [5.563, 3.87, 5.189], [4.366, 4.037, 7.487], [2.433, 3.14, 11.681], [4.326, 9.26, 6.242], [7.028, 4.199, 5.891], [8.763, 5.507, 8.91], [0.835, 6.233, 11.925], [3.38, 8.829, 8.607], [7.637, 2.713, 6.099], [6.081, 8.682, 9.519], [2.832, 6.632, 10.399], [1.472, 2.885, 6.159], [6.073, 2.204, 12.284], [7.351, 7.636, 11.488], [7.542, 8.05, 9.898], [0.607, 7.782, 6.292], [4.788, 1.814, 13.186], [0.201, 0.11, 6.414], [8.709, 10.019, 13.924], [1.096, 3.632, 12.494], [3.324, 2.19, 12.626], [4.721, 2.158, 18.141], [8.166, 1.904, 10.732], [1.792, 2.91, 7.751], [9.182, 0.542, 6.102], [4.075, 5.662, 10.767], [8.508, 2.469, 9.263], [9.522, 5.233, 7.512], [5.067, 8.406, 12.692], [1.342, 4.822, 9.544], [10.381, 8.952, 8.848], [7.81, 1.194, 6.599], [5.103, 0.162, 6.635], [3.623, 8.076, 7.181], [10.124, 2.624, 9.106], [8.46, 3.181, 13.125], [5.194, 0.178, 8.243], [0.514, 9.245, 5.578], [6.644, 5.122, 7.186], [0.252, 3.848, 5.686], [9.777, 5.136, 5.925], [4.087, 9.605, 12.351], [5.06, 2.518, 14.652], [8.309, 4.967, 5.203], [3.897, 1.717, 20.803], [5.48, 8.447, 22.986], [5.481, 5.728, 22.802], [1.983, 6.983, 24.384], [1.982, 5.729, 22.802], [10.115, 5.202, 14.164], [9.062, 5.556, 20.588], [5.478, 1.727, 24.375], [3.427, 9.98, 17.543], [3.728, 0.434, 24.74], [0.341, 9.914, 21.139], [7.229, 9.565, 23.272], [0.23, 4.32, 23.29], [1.977, 3.202, 22.993], [3.92, 8.64, 19.197], [7.226, 2.875, 24.81], [8.976, 1.728, 24.378], [8.979, 3.206, 22.997], [0.942, 6.408, 18.935], [3.34, 3.104, 19.405], [3.319, 7.262, 17.688], [7.228, 8.129, 24.806], [1.973, 0.479, 22.789], [8.983, 5.734, 22.808], [8.976, 0.48, 22.789], [1.981, 8.45, 22.986], [0.292, 4.539, 21.115], [0.227, 2.874, 24.811], [5.478, 0.477, 22.788], [0.282, 7.166, 21.139], [3.729, 4.317, 23.282], [2.078, 0.39, 20.667], [9.062, 9.881, 19.061], [5.296, 5.818, 20.679], [3.731, 8.131, 24.805], [1.802, 5.927, 20.77], [8.898, 0.241, 17.258], [4.56, 5.655, 17.351], [5.752, 7.371, 19.418], [2.991, 4.63, 18.068], [5.48, 6.981, 24.385], [10.301, 5.11, 16.823], [3.841, 9.722, 21.046], [8.571, 4.355, 19.054], [7.226, 0.433, 24.745], [3.733, 5.686, 24.757], [7.612, 9.06, 17.114], [0.264, 8.243, 17.351], [4.172, 5.098, 15.399], [3.73, 9.566, 23.268], [7.799, 1.811, 17.416], [5.449, 4.671, 18.986], [7.23, 5.686, 24.762], [3.525, 7.01, 20.507], [8.98, 8.452, 22.994], [6.734, 2.159, 20.14], [7.047, 3.279, 18.582], [5.48, 3.202, 22.991], [0.238, 5.687, 24.765], [1.976, 1.727, 24.377], [1.96, 9.222, 19.395], [5.61, 0.668, 20.717], [7.289, 8.776, 19.326], [8.674, 7.328, 19.65], [0.231, 9.568, 23.27], [0.225, 0.433, 24.746], [8.982, 6.984, 24.39], [0.052, 8.527, 19.655], [7.229, 4.32, 23.287], [3.473, 4.29, 11.33], [3.727, 2.875, 24.806], [0.234, 8.13, 24.804], [6.373, 4.312, 16.547], [3.598, 4.497, 21.015], [7.486, 9.052, 14.422], [9.677, 3.92, 15.562], [10.094, 4.788, 12.264], [8.03, 0.539, 12.893], [0.875, 8.087, 9.839], [1.204, 0.966, 15.628], [7.467, 7.59, 15.721], [1.915, 2.399, 10.335], [7.162, 5.067, 21.172], [1.321, 6.699, 17.112], [2.925, 1.737, 16.161], [0.787, 9.999, 12.087], [2.504, 9.272, 12.687], [9.906, 9.127, 13.174], [4.508, 0.794, 16.834], [5.763, 4.357, 14.738], [9.331, 0.227, 15.235], [5.807, 7.201, 16.47], [1.759, 1.987, 19.51], [0.298, 0.976, 17.271], [7.034, 9.626, 21.106], [5.578, 9.997, 18.987]]}, "structure_after_r2SCAN": {"cell_angstrom": [10.5, 10.5, 30.0], "elements": "Si O O Si O O O O O O O O O O Si O O O O Si O Si O Si O O O Si O O Si O Si Si O O O O O Si O O Si Si Si Si Si O O O O O O Si Si O O O Si Si Si Si O O O O O O Si Si O O O O O Hf O O Hf Hf O O O Hf Hf O Hf O Hf O O Hf O O O O O O O O O O Hf Hf O Hf O Hf Hf Hf O O Hf O O O O O O O O Hf O O O O O O Hf O O Hf O Hf Hf O Hf O Hf Hf Hf O O O O O O Te Te O O Te Te O O Te O Te O O Te Te O O O O O O", "tags": "011000001100101101111111010100100110011011101011111001101100001100000110122221121212221222111222221221211121111121112211121121211222111122212122111111111111111111111111", "positions_angstrom": [[5.218, 5.362, 7.954], [5.144, 6.045, 11.932], [8.049, 4.065, 9.256], [4.324, 3.213, 6.065], [1.137, 1.319, 5.881], [6.629, 0.207, 6.083], [0.399, 10.289, 8.035], [4.559, 6.758, 7.395], [9.852, 6.077, 9.964], [4.746, 0.219, 13.401], [2.836, 3.386, 5.423], [2.194, 7.564, 6.611], [0.795, 2.937, 15.2], [7.838, 1.337, 8.2], [1.121, 3.253, 9.16], [7.663, 6.723, 8.946], [4.456, 1.588, 6.194], [8.878, 9.025, 9.597], [5.155, 5.445, 9.533], [7.806, 1.998, 12.251], [0.85, 1.121, 12.996], [4.718, 9.55, 9.309], [4.258, 10.082, 10.783], [6.147, 7.201, 12.475], [0.028, 6.51, 5.462], [6.74, 6.611, 13.882], [10.154, 7.907, 7.616], [1.091, 6.414, 10.252], [5.563, 3.87, 5.189], [4.366, 4.037, 7.487], [2.523, 3.112, 11.654], [4.326, 9.26, 6.242], [7.028, 4.199, 5.891], [8.764, 5.521, 8.904], [0.818, 6.24, 11.91], [3.38, 8.829, 8.607], [7.637, 2.713, 6.099], [6.082, 8.676, 9.5], [2.828, 6.595, 10.398], [1.472, 2.885, 6.159], [6.163, 2.175, 12.215], [7.359, 7.618, 11.452], [7.547, 8.051, 9.873], [0.607, 7.782, 6.292], [4.893, 1.799, 13.135], [0.201, 0.11, 6.414], [8.83, 9.981, 13.775], [1.337, 3.73, 12.588], [3.437, 2.117, 12.523], [4.769, 2.314, 17.925], [8.262, 1.925, 10.704], [1.792, 2.91, 7.751], [9.182, 0.542, 6.102], [4.094, 5.65, 10.744], [8.519, 2.485, 9.23], [9.522, 5.233, 7.512], [5.09, 8.395, 12.681], [1.316, 4.813, 9.558], [10.381, 8.952, 8.848], [7.81, 1.194, 6.599], [5.103, 0.162, 6.635], [3.623, 8.076, 7.181], [10.125, 2.624, 9.022], [8.532, 3.13, 13.126], [5.194, 0.178, 8.243], [0.514, 9.245, 5.578], [6.644, 5.122, 7.186], [0.252, 3.848, 5.686], [9.777, 5.136, 5.925], [4.145, 9.624, 12.35], [5.143, 2.555, 14.569], [8.309, 4.967, 5.203], [3.848, 1.873, 20.528], [5.417, 8.605, 22.707], [5.418, 5.886, 22.523], [1.92, 7.14, 24.105], [1.919, 5.887, 22.523], [10.094, 5.212, 14.062], [9.01, 5.696, 20.322], [5.415, 1.885, 24.096], [3.342, 10.176, 17.373], [3.665, 0.592, 24.461], [0.284, 10.073, 20.862], [7.166, 9.723, 22.993], [0.167, 4.478, 23.011], [1.914, 3.36, 22.714], [3.858, 8.776, 18.952], [7.163, 3.032, 24.53], [8.914, 1.885, 24.099], [8.916, 3.363, 22.718], [0.953, 6.611, 18.647], [3.297, 3.244, 19.125], [3.298, 7.42, 17.398], [7.166, 8.287, 24.527], [1.91, 0.636, 22.51], [8.92, 5.891, 22.529], [8.913, 0.638, 22.51], [1.918, 8.607, 22.707], [0.24, 4.678, 20.826], [0.164, 3.032, 24.532], [5.415, 0.634, 22.509], [0.21, 7.288, 20.858], [3.666, 4.475, 23.003], [2.018, 0.544, 20.396], [9.001, 10.023, 18.846], [5.237, 5.958, 20.413], [3.668, 8.288, 24.526], [1.747, 6.059, 20.487], [8.91, 0.38, 17.054], [4.535, 5.784, 17.079], [5.691, 7.54, 19.198], [2.961, 4.791, 17.818], [5.417, 7.139, 24.106], [10.363, 5.26, 16.664], [3.798, 9.882, 20.763], [8.552, 4.494, 18.774], [7.163, 0.59, 24.466], [3.67, 5.843, 24.478], [7.598, 9.183, 16.879], [0.215, 8.432, 17.098], [4.218, 5.154, 15.156], [3.667, 9.723, 22.989], [7.79, 1.941, 17.194], [5.433, 4.834, 18.703], [7.168, 5.844, 24.483], [3.464, 7.147, 20.244], [8.918, 8.61, 22.715], [6.721, 2.313, 19.929], [7.02, 3.413, 18.355], [5.417, 3.359, 22.712], [0.175, 5.844, 24.486], [1.913, 1.885, 24.098], [1.903, 9.35, 19.158], [5.56, 0.836, 20.454], [7.238, 8.914, 19.073], [8.608, 7.458, 19.366], [0.168, 9.725, 22.991], [0.162, 0.59, 24.466], [8.92, 7.142, 24.111], [-0.004, 8.67, 19.407], [7.166, 4.477, 23.008], [3.583, 4.208, 11.204], [3.664, 3.033, 24.527], [0.171, 8.288, 24.525], [6.447, 4.475, 16.295], [3.542, 4.639, 20.728], [7.649, 8.944, 14.214], [9.719, 3.984, 15.524], [10.239, 4.688, 12.228], [8.109, 0.485, 12.762], [0.89, 8.093, 9.831], [1.302, 1.098, 15.558], [7.51, 7.632, 15.631], [1.856, 2.394, 10.356], [7.103, 5.202, 20.883], [1.309, 6.924, 16.833], [3.003, 1.865, 16.044], [0.914, 10.126, 11.993], [2.556, 9.358, 12.702], [10.085, 9.178, 13.028], [4.583, 0.87, 16.71], [5.812, 4.418, 14.514], [9.383, 0.229, 15.081], [5.799, 7.358, 16.291], [1.72, 2.141, 19.228], [0.3, 1.123, 17.137], [6.95, 9.776, 20.825], [5.534, 10.187, 18.663]]}, "run_times": ["melt and quench of 2 cells with the learned potential PET-MAD, 64 runs (168 atoms): 2,813 to 6,024 s each on 4 vCPUs (AMD EPYC, Intel Xeon).", "r²SCAN relaxation, 128 runs (168 atoms): 122 to 810 s each on 16 vCPUs (AMD EPYC, Intel Xeon).", "HSE06 single point, 4 runs (168 atoms): 427 to 714 s each on 16 vCPUs (AMD EPYC, Intel Xeon)."]}